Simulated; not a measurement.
{"formula": "Mg2SeS", "space_group": "I-42d", "property": "Raman spectrum", "method": {"name": "harmonic modes at Γ, from force constants, Born charges and Raman tensors by perturbation theory in r²SCAN, with Placzek's formula for a powder's areas at 532 nm and 300 K, off resonance", "program": "The DFT code, with our own scripts for the modes, their symmetries and their areas", "known_error": "In our tests on 40 insulators, half of 110 measured Raman lines were met within 1.4%, and nine in ten within 7%; the line of largest area was the one that is measured strongest in 8 of 10 crystals (whose spectra we took from memory), and no efficiency was set against a measured one."}, "notes": ["Strongest means of largest area. Widths aren't calculated, and a narrow line may stand taller.", "Only a few kinds of bond are examined in naming a mode's motion, so it may also stretch others.", "Stability away from Γ wasn't calculated.", "The remaining notes are on the crystal's structure and ground state.", "The gap in r²SCAN is typically 20 to 30% too narrow, by our tests."], "structure": {"cell": {"a": 5.806, "c": 11.587}, "sites": [["Mg", "8d", 0.266, 0.25, 0.125], ["Se", "4a", 0, 0, 0], ["S", "4b", 0, 0, 0.5]], "relaxed_in": "r²SCAN", "starting_structure": "a calculated one from the Alexandria database"}, "values": {"lines_allowed_by_symmetry": 13, "strongest_line_cm-1": 298, "strongest_line_percent_of_area": 45, "strongest_line_efficiency_1e-9_per_cm_per_sr": 26, "total_efficiency_1e-9_per_cm_per_sr": 58, "lines": [{"frequency_cm-1": 97, "symmetry": "E", "area_percent_of_strongest": 3, "kinetic_energy_and_motion": "Se 66%, Mg 28%"}, {"frequency_cm-1": 125, "symmetry": "B1", "area_percent_of_strongest": "<1", "kinetic_energy_and_motion": "Se 73%, Mg 19%"}, {"frequency_cm-1": 137, "symmetry": "E", "area_percent_of_strongest": 2, "kinetic_energy_and_motion": "Mg 47%, S 38%"}, {"frequency_cm-1": 139, "symmetry": "B2", "area_percent_of_strongest": "<1", "kinetic_energy_and_motion": "S 34%, Mg 33%, Se 32%"}, {"frequency_cm-1": 210, "symmetry": "E", "area_percent_of_strongest": 1, "kinetic_energy_and_motion": "Se 40%, S 40%, Mg 20%"}, {"frequency_cm-1": 233, "symmetry": "B1", "area_percent_of_strongest": 4, "kinetic_energy_and_motion": "S 44%, Mg 31%, Se 25%"}, {"frequency_cm-1": 268, "symmetry": "E", "area_percent_of_strongest": 38, "kinetic_energy_and_motion": "Mg 73%, Se 26%; stretches Mg–Se"}, {"frequency_cm-1": 277, "symmetry": "B2", "area_percent_of_strongest": 13, "kinetic_energy_and_motion": "Mg 82%, Se 18%; stretches Mg–Se"}, {"frequency_cm-1": 298, "symmetry": "A1", "area_percent_of_strongest": 100, "kinetic_energy_and_motion": "Mg 100%; stretches Mg–Se and Mg–S"}, {"frequency_cm-1": 310, "symmetry": "E", "area_percent_of_strongest": 30, "kinetic_energy_and_motion": "Mg 51%, S 46%; stretches Mg–S"}, {"frequency_cm-1": 314, "symmetry": "B1", "area_percent_of_strongest": 6, "kinetic_energy_and_motion": "Mg 50%, S 49%; stretches Mg–S"}, {"frequency_cm-1": 332, "symmetry": "E", "area_percent_of_strongest": 14, "kinetic_energy_and_motion": "Mg 50%, S 50%; stretches Mg–S"}, {"frequency_cm-1": 333, "symmetry": "B2", "area_percent_of_strongest": 10, "kinetic_energy_and_motion": "Mg 55%, S 45%; stretches Mg–S"}], "optical_modes_by_where_symmetry_allows_them": {"Raman": "A1 + 3B1", "Raman and infrared": "3B2 + 6E", "neither Raman nor infrared": "2A2"}, "mean_electronic_permittivity": 4.02}, "ground_state": {"method": "r²SCAN", "program": "dft", "energy_above_hull_meV_per_atom": 22, "magnetic_order": "none"}, "notes_on_the_results": {"notes": ["In the vibration at 298 cm⁻¹, with the largest move of an atom taken as 0.1 Å, the first-order changes of length include +0.06 Å for Mg–S (2.46 Å long) and −0.06 Å for Mg–Se (2.57 Å long).", "Polar modes are given at their transverse frequencies, with only the Raman area that is scattered within about 15 cm⁻¹ of those. Their longitudinal and oblique waves scatter at other frequencies, up to 399 cm⁻¹, and are left out of the lines, the total and the shares."]}, "run_times": {"this_property": ["r²SCAN DFPT Γ-point phonons, permittivity and Born charges with their ground state (8 atoms, 75 k-points, further k-points of its own for the field's response): 25 s on 16 vCPUs (AMD EPYC).", "r²SCAN DFPT Raman tensors and χ⁽²⁾ with their ground state (8 atoms, 3×3×3 k-mesh, 5×5×5 k-mesh for the density and further k-points of its own for the field's response): 2.5 min on 16 vCPUs (Intel Xeon).", "Together these used 47 vCPU-minutes."]}}